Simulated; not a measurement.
{"formula": "La3RhPd2In3", "space_group": "P-62m", "property": "Bader charges", "method": {"name": "r²SCAN, with Bader's analysis of the density", "program": "our DFT code", "known_error": "In our tests on over 100 crystals, our DFT code's and VASP's mean charges of an element differed by 0.01 e in the median, and by about 0.3 e at most, in perchlorates, where our DFT code's match a calculation with all the electrons."}, "notes": ["A Bader charge is not an oxidation state: in a salt it's usually smaller, and in an alloy it also counts how the atoms share the space.", "Our own script averages the atoms' charges, and gives any maximum of the density on a bond between two like atoms of a non-metal or metalloid to those atoms.", "Electrons between the atoms, as in an electride, count as an atom's unless the density has a maximum there."], "structure": {"cell": {"a": 7.705, "c": 4.192}, "sites": [["La", "3f", 0.4092, 0, 0], ["Rh", "1a", 0, 0, 0], ["Pd", "2d", "1/3", "2/3", 0.5], ["In", "3g", 0.7586, 0, 0.5]], "relaxed_in": "r²SCAN", "starting_structure": "a calculated one from the Open Quantum Materials Database"}, "values": {"mean_charges_e": {"La": 1.43, "Rh": -1.22, "Pd": -1.31, "In": -0.15}, "mean_basin_volumes_Å3": {"La": 22.8, "Rh": 23.1, "Pd": 26.3, "In": 23.8}}, "ground_state": {"method": "r²SCAN", "program": "our DFT code", "energy_above_hull_meV_per_atom": 5, "magnetic_order": "none"}, "run_times": {"this_property": ["Our DFT code, r²SCAN single point with Bader charges (9 atoms, 588 k-points): 47 s on 4 vCPUs (AMD EPYC)."]}}